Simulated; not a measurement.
{"formula": "SnGeS3", "space_group": "P2_1/c", "property": "point defect", "of": {"defect": "S on Ge's site"}, "method": {"name": "HSE06 supercell at one k-point, with the atoms held where r²SCAN+rVV10 left them after a search in PBEsol, and corrected for its size", "program": "VASP 6.6.1, with our DFT code for the band gap and the permittivities, and pydefect 0.10.1 for the correction", "known_error": "This sort of defect wasn't checked systematically, but donors' levels deeper than 0.1 eV were 0.3 eV from measured ones on average, and anion vacancies' 0.5 eV; it binds localised holes less deeply than our study in r²SCAN, by up to 2 eV in the widest gaps."}, "notes": ["Charges from +2 to −2 were calculated, in a supercell of 60 atoms whose images lie 10.1 Å apart. There, at one mean-value k-point, away from Γ, VASP relaxed 19 defect structures with PBEsol, and then, with r²SCAN+rVV10, the best at each charge that the defect held. A relaxation stops, often at its first step in the second functional, once it is predicted to gain under 4 meV more in the first or 8 meV in the second, and that gain is counted. One that runs out of steps may have up to 50 meV left. The size correction (after Kumagai and Oba) uses a static permittivity of 9 to 57 by axis.", "VASP then ran HSE06 on six of the defect's structures and on the perfect cell, with the atoms held. Those are the states that were stable in r²SCAN or might become so, and the hybrid hasn't tested any other charge. The valence-band top is the perfect cell's highest level, moved by r²SCAN's step from its k-point to the true top, and the gap of 2.2 eV is HSE06's by our DFT code. These values leave out spin–orbit coupling, which hardly changes the ground state's gap.", "Only the nearest neighbours are listed, so longer bonds may be left out.", "The remaining notes are on the crystal's structure and ground state.", "The gap in r²SCAN+rVV10 is typically 20 to 30% too narrow, by our tests."], "caution": "The crystal's structure or ground state is in some doubt; see the notes after the results.", "structure": {"cell": {"a": 7.312, "b": 10.14, "c": 6.849, "beta": 105.2}, "sites": [["Sn", "4e", 0.1234, 0.0802, 0.2743], ["Ge", "4e", 0.3177, 0.7093, 0.4966], ["S", "4e", 0.0529, 0.6769, 0.9196], ["S", "4e", 0.2225, 0.5054, 0.415], ["S", "4e", 0.4907, 0.2159, 0.6873]], "relaxed_in": "r²SCAN+rVV10", "starting_structure": "a measured one from the Crystallography Open Database"}, "values": {"host_band_gap_eV": 2.17, "stable_charges": [2, 0, -2], "transition_levels": [{"charges": "+2/0", "above_valence_band_eV": 0.64, "below_conduction_band_eV": 1.52}, {"charges": "0/-2", "above_valence_band_eV": 0.84, "below_conduction_band_eV": 1.32}]}, "ground_state": {"method": "r²SCAN+rVV10", "program": "our DFT code", "energy_above_hull_meV_per_atom": 0, "magnetic_order": "none"}, "notes_on_the_results": {"notes": ["As the Fermi level rises through the gap, the defect's charge goes from +2 to 0, then −2. (+2/0) lies 0.64 eV above the valence-band top and 1.52 eV below the conduction-band bottom. It takes more than one electron at once (negative U), and there the charge +1 lies 0.18 eV higher. (0/−2) lies 0.84 eV above the valence-band top and 1.32 eV below the conduction-band bottom. It takes more than one electron at once (negative U), and there the charge −1 lies 0.14 eV higher.", "Counting from the valence-band top, the study from r²SCAN+rVV10's energies, in the same gap, has (+2/0) at 0.58 eV; (0/−1) at 0.67 eV; (−1/−2) at 0.83 eV. That study's energy at a charge of −1 isn't plain r²SCAN's, whose self-interaction tends to spread a carrier. The trapped hole's energy is taken from its orbital, as calculated in the same structure without that carrier.", "At a charge of +2, it has 3 S at 2.03 to 2.11 Å, where Ge had 4 S at 2.20 to 2.25 Å (of which 1 S is now 3.40 Å away), and one S atom has moved 1.1 Å away from the defect's site. At a charge of 0, it has 3 S at 2.04 to 2.12 Å, where Ge had 4 S at 2.20 to 2.25 Å (of which 1 S is now 3.08 Å away), and lies 0.4 Å off the site. At a charge of −2, it has 2 S at 2.08 Å, where Ge had 4 S at 2.20 to 2.25 Å (of which 2 S are now 2.86 to 3.19 Å away), and lies 0.8 Å off the site.", "With self-interaction taken out, the study in r²SCAN traps a hole 0.83 eV from the valence-band top, at a charge of −1. Methods can differ by half an eV or more on such a carrier, even on one structure.", "The remaining notes are on the crystal's structure and ground state.", "Learned potentials relaxed some other structures of this formula and put them higher, and DFT didn't calculate them, so one may still be lower."]}, "run_times": {"this_property": ["Our DFT code, r²SCAN single point (20 atoms, 20 k-points): 8 s on 4 vCPUs (AMD EPYC).", "Our DFT code, r²SCAN single point (20 atoms, 90 k-points): 15 s on 16 vCPUs (AMD EPYC).", "Our DFT code, r²SCAN single point with band energies, 2 runs (20 atoms, 20 k-points): 9 s (bands at 30 k-points) and 16 s (bands at 78 k-points) on 16 vCPUs (AMD EPYC).", "Our DFT code, r²SCAN single point with band energies (20 atoms, 20 k-points, bands at 10 k-points): 10 s on 4 vCPUs (AMD EPYC).", "Our DFT code, HSE06 single point with band energies (20 atoms, 24 k-points, bands at 2 k-points): 2.1 min on 32 vCPUs (AMD EPYC).", "Our DFT code, r²SCAN single point with band energies (20 atoms, 40 k-points, bands at 4 k-points): 20 s on 4 vCPUs (AMD EPYC).", "Our DFT code, r²SCAN DFPT Γ-point phonons, permittivity and Born charges with their ground state (20 atoms, 32 k-points, further k-points of its own for the field's response): 88 s on 16 vCPUs (AMD EPYC).", "Our DFT code, r²SCAN DFPT Γ-point phonons with their ground state (20 atoms, 120 k-points): 2.5 min on 16 vCPUs (AMD EPYC).", "pydefect, finite-size charge corrections, 30 runs: 2 to 9 s each on 4 vCPUs (AMD EPYC), summing to 1.8 min.", "Its runs, timed or not, include those on the perfect crystal, and the semilocal search for the defect's structures."]}}